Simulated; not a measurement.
{"formula": "Cm2Rh3Cu", "space_group": "R-3m", "property": "relaxed structure and formation energy", "method": {"name": "r²SCAN", "program": "dft", "known_error": "On compounds of Pa to Cm in our tests, with or without rVV10, it missed over 50 measured formation enthalpies by 0.07 to 0.08 eV per atom and 147 volumes by 2.2% on average."}, "notes": ["DFT took every step of the relaxation. No distortion of lower symmetry was looked for, except any that an order of spins or orbitals brings, so the crystal may be unstable against one.", "The values with spin–orbit coupling rest on a further run, with no atom moved and the spins started along c. All the others leave it out. With Pa to Cm we haven't tested the coupling's effect on the formation energy against measurement, and it can differ much between functionals and between programs.", "The hull is built from a list of measured and predicted phases of these elements, in the same method. Most of those were relaxed by a learned potential and then loosely by DFT, which in a few left the potential's cell as it was.", "In our tests the cohesive energies of 22 transition metals missed by 0.4 eV per atom on average, and a compound carries its elements' errors in proportion.", "In our tests the cohesive energies of Th to Cm missed by up to 1 eV per atom.", "The density takes Cm's mass number as 247.", "The states at the Fermi level are averaged over about 0.1 eV.", "Our list of phases has no other structure of this formula, so none was compared.", "Nearly all the compounds of Cm from which the hull is built are copies of like elements' compounds, so a missing competing phase is likelier than usual.", "Curium has no stable isotope, so this crystal is radioactive.", "r²SCAN can choose the wrong magnetic order in a metal."], "caution": "Some of these results are doubtful; see the notes after them.", "structure": {"cell": {"a": 5.446, "c": 12.294}, "sites": [["Cm", "6c", 0, 0, 0.3725], ["Rh", "9d", 0.5, 0, 0.5], ["Cu", "3a", 0, 0, 0]], "relaxed_in": "r²SCAN", "before_relaxation": {"source": "a guess, made by putting other elements into another crystal's structure, with its cell estimated from like compounds, by learned potentials and a fit to DFT's volumes", "space_group": "R-3m", "cell": {"a": 5.515, "c": 12.181}, "sites": [["Cm", "6c", 0, 0, 0.3727], ["Rh", "9d", 0.5, 0, 0.5], ["Cu", "3a", 0, 0, 0]]}}, "values": {"formation_energy_eV_per_atom": -0.61, "energy_above_hull_meV_per_atom": 5, "cohesive_energy_eV_per_atom": 5.24, "band_gap_eV": 0.0, "states_at_fermi_level_per_eV_per_atom": 0.8, "unenhanced_sommerfeld_coefficient_mJ_per_K2_per_mol_of_atoms": 1.88, "density_g_per_cm3": 13.67, "volume_Å3_per_atom": 17.54, "magnetic_order": "antiferromagnetic", "kind_of_order_is_decided_in_this_method": false, "net_moment_μB_per_formula_unit": 0.0, "formation_energy_with_spin_orbit_eV_per_atom": -0.622, "band_gap_with_spin_orbit_eV": 0.0, "states_at_fermi_level_with_spin_orbit_per_eV_per_atom": 0.79, "dimensions_of_bonding": 3, "is_polar": false, "nearest_neighbours_Å": {"Rh–Cu": 2.58, "Cm–Rh": 2.98}, "neighbours": {"Cm": "9 Rh (3 at 2.98 and 6 at 3.14 Å), 4 Cm (1 at 3.13 and 3 at 3.29 Å) and 3 Cu at 3.18 Å", "Rh": "2 Cu at 2.58 Å, 4 Rh at 2.72 Å and 6 Cm (2 at 2.98 and 4 at 3.14 Å) [icosahedron]", "Cu": "6 Rh at 2.58 Å and 6 Cm at 3.18 Å [icosahedron]"}, "lowest_mixture_of_other_formulas": [{"formula": "CmRh2", "space_group": "Fd-3m", "share_of_atoms": 0.5, "formation_energy_eV_per_atom": -0.7, "structure_is_by_analogy": true}, {"formula": "CmRhCu", "space_group": "Imma", "share_of_atoms": 0.5, "formation_energy_eV_per_atom": -0.53, "structure_is_by_analogy": true}], "energy_above_that_mixture_meV_per_atom": 5}, "notes_on_the_results": {"notes": ["The formation energy is relative to antiferromagnetic distorted double hcp Cm, fcc Rh and fcc Cu.", "The relaxed crystal is itself among the listed phases, one built by analogy with a form of Nd₂Rh₃Cu.", "The magnetic order is undecided, since the lowest states are too close to rank with confidence."]}, "run_times": {"relaxation_and_ground_state": ["r²SCAN single point, 8 runs (spin-polarised): from 22 s (6 atoms, 80 k-points) to 80 s (6 atoms, 1,024 k-points) on 4 vCPUs (Intel Xeon), summing to 5.2 min.", "r²SCAN single point, 9 runs (spin-polarised): from 24 s (12 atoms, 216 k-points, light settings) to 2.5 min (24 atoms, 256 k-points) on 16 vCPUs (Intel Xeon), summing to 7.8 min.", "r²SCAN relaxation, 2 runs (spin-polarised): 66 s (6 atoms, 7×7×7 k-mesh, 7 steps) and 4.5 min (12 atoms, 512 k-points, 5 steps) on 16 vCPUs (Intel Xeon).", "r²SCAN single point with band energies (12 atoms, 512 k-points, bands at 150 k-points, spin-polarised): 51 s on 16 vCPUs (Intel Xeon).", "r²SCAN single point with density of states (12 atoms, 108 k-points, 864-point k-mesh for the density of states, spin-polarised): 23 s on 16 vCPUs (Intel Xeon).", "r²SCAN+SOC single point with density of states (12 atoms, 108 k-points, 864-point k-mesh for the density of states): 6.5 min on 16 vCPUs (Intel Xeon).", "Together these used 6.0 vCPU-hours."]}}